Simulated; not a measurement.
{"series": "The resistivity of foreign atoms between the sites of Mo", "what_changes": "the foreign element", "about": "These values are gathered from the members' own records, and the series may have further members that aren't given here. A pair of members is compared in the methods that have both. The methods disagree on it if two put it in opposite orders, each by more than any stated margin, and it's otherwise too close to tell if one is within that margin. Signs are counted likewise. A percentage is null where the mean size is within the margin. Agreement between methods doesn't show that they're right.", "quantities": [{"quantity": "the added resistivity in the dilute limit, in µΩ·cm per at.%, as a mean over directions", "methods_and_checks": ["The cold residual resistivity of a lone relaxed defect, by plane-wave PAW DFT, with no spin–orbit coupling. This method passed its lab check on elemental metals. The main method differed from the measured residual resistivities of 67 solutes and vacancies, in 12 elemental metals, by 30% on average, where our limit for passing is 35%. The 6 vacancies were off by a factor of 1.6 on average (5 too high), and the 12 solutes in cobalt by a factor of 1.6 on average (11 too low). The worst was a magnetic solute, too low by a factor of 4.9 in r²SCAN, but within a quarter in three other functionals. The main method differed from 6 less certain values, among them Ru's only two, by a factor of 2.3 on average. We found no measurement for Rh, Ir or a compound."], "members": [{"member": "H", "r²SCAN": 0.631, "PBEsol": 0.601, "RPBE": 0.629, "LAK": 0.688}, {"member": "B", "r²SCAN": 5.06, "PBEsol": 4.78, "RPBE": 4.99, "LAK": 5.58}, {"member": "C", "r²SCAN": 5.5, "PBEsol": 5.17, "RPBE": 5.42, "LAK": 6.1}, {"member": "N", "r²SCAN": 6.14, "PBEsol": 5.69, "RPBE": 6.04, "LAK": 6.99}, {"member": "O", "r²SCAN": 7.23, "PBEsol": 6.66, "RPBE": 7.13, "LAK": 8.41}, {"member": "F", "r²SCAN": 8.1, "PBEsol": 7.52, "RPBE": 8.0, "LAK": 9.14}, {"member": "P", "note": "Its r²SCAN energy of formation is about 0.3 eV lower than in the small cell, and so may not have converged.", "r²SCAN": 11.1, "PBEsol": 10.3, "RPBE": 10.9, "LAK": 12.4}, {"member": "S", "note": "Its r²SCAN energy of formation is about 0.3 eV lower than in the small cell, and so may not have converged.", "r²SCAN": 11.4, "PBEsol": 10.6, "RPBE": 11.2, "LAK": 13.0}, {"member": "Cl", "note": "Its r²SCAN energy of formation is about 0.4 eV lower than in the small cell, and so may not have converged.", "r²SCAN": 12.3, "PBEsol": 11.4, "RPBE": 12.1, "LAK": 13.9}], "agreement": {"margin": 0.1, "all methods": {"on_each_member's_sign": {"agree": 9, "disagree": 0}, "on_each_pair's_order": {"agree": 36, "disagree": 0}}, "PBEsol against r²SCAN": {"on_each_member's_sign": {"agree": 9, "disagree": 0}, "on_each_pair's_order": {"agree": 36, "disagree": 0}, "mean_difference": -0.527, "mean_absolute_difference_as_percent_of_the_mean_size": 7.0, "mean_absolute_difference_in_changes_between_members_as_percent_of_their_mean_size": 7.7}, "RPBE against r²SCAN": {"on_each_member's_sign": {"agree": 9, "disagree": 0}, "on_each_pair's_order": {"agree": 36, "disagree": 0}, "mean_difference": -0.117, "mean_absolute_difference_as_percent_of_the_mean_size": 1.6, "mean_absolute_difference_in_changes_between_members_as_percent_of_their_mean_size": 1.8}, "LAK against r²SCAN": {"on_each_member's_sign": {"agree": 9, "disagree": 0}, "on_each_pair's_order": {"agree": 36, "disagree": 0}, "mean_difference": 0.972, "mean_absolute_difference_as_percent_of_the_mean_size": 13.0, "mean_absolute_difference_in_changes_between_members_as_percent_of_their_mean_size": 14.1}}}]}